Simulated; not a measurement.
{"formula": "BaAu5Ga3", "space_group": "Cmcm", "property": "Bader charges", "method": {"name": "r²SCAN, with Bader's analysis of the density", "program": "our DFT code", "known_error": "In our tests on over 100 crystals, our DFT code's and VASP's mean charges of an element differed by 0.01 e in the median, and by about 0.3 e at most, in perchlorates, where our DFT code's match a calculation with all the electrons."}, "notes": ["Sites are numbered by element in the order of the structure's list, and are given only where an element's atoms differ by 0.05 e or more.", "A Bader charge is not an oxidation state: in a salt it's usually smaller, and in an alloy it also counts how the atoms share the space.", "Our own script averages the atoms' charges, and gives any maximum of the density on a bond between two like atoms of a non-metal or metalloid to those atoms.", "Electrons between the atoms, as in an electride, count as an atom's unless the density has a maximum there.", "The values leave out spin–orbit coupling."], "values": {"mean_charges_e": {"Ba": 1.38, "Au": -0.62, "Ga": 0.57}, "charges_of_unlike_sites_e": {"Au1": -0.48, "Au2": -0.71, "Au3": -0.59}, "mean_basin_volumes_Å3": {"Ba": 27.1, "Au": 23.4, "Ga": 14.8}}, "structure": {"cell": {"a": 4.149, "b": 13.463, "c": 13.519}, "sites": [["Ba", "4c", 0, 0.1663, 0.25], ["Au", "4a", 0, 0, 0], ["Au", "8f", 0, 0.1983, 0.5803], ["Au", "8f", 0, 0.4673, 0.1496], ["Ga", "4c", 0, 0.888, 0.25], ["Ga", "8f", 0, 0.3767, 0.5318]], "relaxed_in": "r²SCAN", "starting_structure": "a calculated one from the Alexandria database"}, "ground_state": {"method": "r²SCAN", "program": "our DFT code", "energy_above_hull_meV_per_atom": 25, "magnetic_order": "none"}, "run_times": {"this_property": ["Our DFT code, r²SCAN single point with Bader charges (18 atoms, 240 k-points): 34 s on 16 vCPUs (Intel Xeon)."]}}